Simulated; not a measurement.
{"property": "formation energy of a vacancy, by several methods", "host": "SnO2", "host_structure": "rutile", "defect": "neutral vacancy of O", "charge": 0, "unpaired_electrons": 0, "definition": "The energy to take one atom of O out of the crystal and into half a free O₂ molecule in its triplet, which each method calculates in a box of 11 Å at Γ, with no empirical correction. The vacancy was relaxed from one slightly shaken start, and no other form or spin was sought. The neutral state needn't be the stable one.", "in_every_method": "The structures are r²SCAN's, in fixed supercells on the host's r²SCAN lattice, and the other methods' values are at those. A method shares the doubts of those that it builds on. There is no zero-point, thermal or spin–orbit term, and the two functionals have no added dispersion term. The values are for supercells with no spin polarisation, and a state with opposite moments on two parts of the defect can be lower.", "check_against_measurements": "The measured energies are few and unsure, and were converted to these references. Those of O vacancies are in MgO, SrO, BaO, Cu₂O and ThO₂, where ThO₂'s is of an ionised vacancy, and the methods agree far better with each other than with MgO's, BaO's and ThO₂'s. Those of F centres are in CsCl, CsBr and CsI.", "methods": [{"method": "r²SCAN", "program": "dft", "how": "Plane-wave PAW DFT at 520 eV, in 270 sites. The structures were relaxed with one mean-value k-point, and the value is from single points with 2×2×2 k-points.", "known_error": "It missed 5 measured O vacancies by 0.98 eV on average (at worst 1.89 too low), and 3 F centres by 0.27.", "formation_energy_eV": 4.53}, {"method": "HSE06", "program": "dft", "how": "r²SCAN's value, plus the change from r²SCAN to HSE06 in self-consistent single points, in 72 sites at 520 eV with 2×2×2 k-points.", "known_error": "It missed 5 measured O vacancies by 1.25 eV on average (at worst 2.31 too low), and 3 F centres by 0.53.", "formation_energy_eV": 4.37}, {"method": "RPA+ on r²SCAN's orbitals", "program": "dft", "how": "r²SCAN's value, plus the change from r²SCAN to exact exchange with random-phase correlation and a local short-range correction, evaluated once on r²SCAN's orbitals. That is for the whole cell of 72 sites at 500 eV, without the cores' correlation, at the one k-point (½, ½, 0).", "known_error": "It missed 5 measured O vacancies by 0.90 eV on average (at worst 1.82 too low), and 3 F centres by 0.13.", "formation_energy_eV": 4.73, "each_run_with_its_scf": ["14.2 minutes on 32 vCPUs, with 19 GiB", "14.6 minutes on 32 vCPUs, with 19 GiB", "0.5 minutes on 32 vCPUs, with 3 GiB"]}, {"method": "RPA+ on HSE06's orbitals", "program": "dft", "how": "HSE06's value, plus the change from HSE06 to exact exchange with random-phase correlation and a local short-range correction, evaluated once on HSE06's orbitals. That is for the whole cell of 72 sites at 500 eV, without the cores' correlation, at the one k-point (½, ½, 0).", "known_error": "It missed 5 measured O vacancies by 0.86 eV on average (at worst 1.76 too low), and 3 F centres by 0.12.", "formation_energy_eV": 4.78, "each_run_with_its_scf": ["18.8 minutes on 32 vCPUs, with 28 GiB", "19.6 minutes on 32 vCPUs, with 27 GiB", "1.1 minutes on 32 vCPUs, with 3 GiB"]}, {"method": "CCSD(T) embedded in RPA+", "program": "dft", "how": "The value in RPA+ on HSE06's orbitals, plus the change when coupled cluster with singles, doubles and perturbative triples replaces it for 46 electrons on and around 2 O and 3 Sn in the perfect crystal, and for the same region with its defect, in the same cell and at the same k-point. It keeps about 8 to 11 virtual natural orbitals for each occupied one, with an MP2 correction for more. The rest of the crystal stays in RPA+. The molecule is wholly in CCSD(T).", "known_error": "It missed 5 measured O vacancies by 0.84 eV on average (at worst 1.71 too low), and 3 F centres by 0.05. More virtual orbitals raised MgO's by 0.03 eV, but a Schottky pair's in NaCl by 0.27. No larger region was tried, and it could move a value by tenths of an eV.", "formation_energy_eV": 4.95, "each_run_with_its_scf_and_rpa": ["44.3 minutes on 32 vCPUs, with 28 GiB", "34.6 minutes on 32 vCPUs, with 27 GiB", "1.1 minutes on 32 vCPUs, with 3 GiB", "3.3 minutes on 32 vCPUs, with 8 GiB"]}], "warnings_in_those_runs": {"correlation_precision": "With these settings, the correlated method runs partly below double precision."}, "structures": {"about": "r²SCAN's places in the smaller cell, in Å, of the atoms near the change, in the perfect crystal and then with each defect. A star marks CCSD(T)'s region.", "unit_cell_ang": [[0.0, 0.0, 3.2], [4.76, 0.0, 0.0], [0.0, 4.76, 0.0]], "supercell_ang": [[9.52, 0.0, 0.0], [0.0, 9.52, 0.0], [4.76, 4.76, 9.601]], "atoms": ["O* 0.00 0.00 0.00 → absent", "Sn* 0.92 0.92 1.60 → 0.89 0.89 1.56", "Sn* 0.92 0.92 -1.60 → 0.89 0.89 -1.56", "Sn* -1.46 -1.46 0.00 → -1.44 -1.44 0.00", "O* 1.85 1.85 0.00 → 1.86 1.86 0.00", "O -0.53 -2.38 1.60 → -0.50 -2.35 1.60", "O -2.38 -0.53 -1.60 → -2.35 -0.50 -1.60", "O -2.38 -0.53 1.60 → -2.36 -0.51 1.60", "O -0.53 -2.38 -1.60 → -0.51 -2.36 -1.60", "O 2.38 -0.53 1.60 → 2.37 -0.56 1.59", "O -0.53 2.38 -1.60 → -0.56 2.37 -1.59", "O -0.53 2.38 1.60 → -0.56 2.37 1.59", "O 2.38 -0.53 -1.60 → 2.37 -0.56 -1.59", "O 0.00 0.00 3.20 → -0.01 -0.01 3.21", "O 0.00 0.00 -3.20 → -0.01 -0.01 -3.21"]}, "run_times": ["r²SCAN relaxation of the crystal, in the DFT code (6 atoms): 13 s on 16 vCPUs (AMD EPYC).", "r²SCAN relaxation, in the DFT code, 3 runs (2 to 269 atoms): 8 to 93 s each on 16 vCPUs (AMD EPYC).", "r²SCAN single point, in the DFT code, 5 runs (2 to 270 atoms): 11 to 221 s each on 16 vCPUs (AMD EPYC).", "HSE06 single point, in the DFT code, 3 runs (2 to 72 atoms): 15 to 70 s each on 16 vCPUs (AMD EPYC).", "RPA+ single point on r²SCAN's orbitals, in the DFT code, 2 runs (71 to 72 atoms): 854 to 878 s each on 32 vCPUs (AMD EPYC).", "RPA+ single point, in the DFT code, 2 runs (2 atoms): 34 to 67 s each on 32 vCPUs (Intel Xeon).", "RPA+ single point on HSE06's orbitals, in the DFT code, 2 runs (71 to 72 atoms): 1,130 to 1,180 s each on 32 vCPUs (AMD EPYC).", "CCSD(T) within RPA+ single point on HSE06's orbitals, in the DFT code, 2 runs (71 to 72 atoms): 2,080 to 2,658 s each on 32 vCPUs (AMD EPYC).", "CCSD(T) within RPA+ single point, in the DFT code (2 atoms): 201 s on 32 vCPUs (Intel Xeon)."]}